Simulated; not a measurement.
{"formula": "C36H34N2", "space_group": "P-1", "property": "orbital make-up of the electronic states", "method": {"name": "r²SCAN+rVV10, with Löwdin's projections of the states", "program": "our DFT code", "known_error": "In our tests on 61 crystals, our DFT code and VASP agreed within 0.05 eV on a centre and 1 point on a share nine times in ten, but another choice of orbitals often changes a share by 10 to 60% of itself, and typically moves a centre by 0.1 eV, or by 0.3 for an early metal's d and 0.7 for a metal's p."}, "notes": ["Our DFT code projects the states on free atoms' orbitals, made orthogonal by Löwdin's method, and our own script averages over energy, so counts and shares are approximate.", "A shell's centre is the mean energy of the middle 80% of its filled states, over all its element's atoms, and its marks are the means around their 10% and 90% points. Its count includes its share of the bonds, so a formally empty shell has one too.", "Energies are from the valence-band top, and states are counted down to −12 eV. A shell may have gaps between its marks, so its centre is a mean and needn't be a level. Weight in a distant band can pull a mark far out, and the centre too.", "The shares of the highest filled and the lowest empty state are means over any states that are degenerate with them. Those within 0.3 eV can differ, since a flatter band nearby can outweigh that state.", "The rest of the states lies in shells that aren't named, such as most elements' outer s, or in no orbital, as between the atoms.", "The remaining notes are on the crystal's structure and ground state.", "In a crystal of molecules, the gap in r²SCAN+rVV10 was typically 35 to 45% narrower than by G₀W₀ in our tests."], "caution": "Some of these results are doubtful; see the notes after them.", "structure": {"cell": {"a": 6, "b": 11.387, "c": 11.652, "alpha": 119.7, "beta": 105.06, "gamma": 93.46}, "sites": [["C", "2i", 0.0127, 0.1545, 0.2501], ["C", "2i", 0.0215, 0.8399, 0.5457], ["C", "2i", 0.0955, 0.8083, 0.6487], ["C", "2i", 0.1666, 0.0947, 0.4575], ["C", "2i", 0.1994, 0.0857, 0.2501], ["C", "2i", 0.2218, 0.7544, 0.1078], ["C", "2i", 0.2326, 0.6499, 0.1364], ["C", "2i", 0.2773, 0.0589, 0.3577], ["C", "2i", 0.3094, 0.049, 0.143], ["C", "2i", 0.3135, 0.5365, 0.7663], ["C", "2i", 0.3358, 0.1215, 0.078], ["C", "2i", 0.3466, 0.3044, 0.8054], ["C", "2i", 0.3538, 0.1975, 0.831], ["C", "2i", 0.373, 0.5458, 0.3413], ["C", "2i", 0.4303, 0.8324, 0.126], ["C", "2i", 0.4494, 0.505, 0.2129], ["C", "2i", 0.448, 0.6185, 0.1808], ["C", "2i", 0.4719, 0.055, 0.9931], ["H", "2i", 0.0516, 0.8247, 0.8325], ["H", "2i", 0.1098, 0.8136, 0.4685], ["H", "2i", 0.0535, 0.7761, 0.0711], ["H", "2i", 0.0695, 0.589, 0.1212], ["H", "2i", 0.1763, 0.3244, 0.7697], ["H", "2i", 0.1802, 0.4525, 0.6696], ["H", "2i", 0.192, 0.1337, 0.8134], ["H", "2i", 0.2422, 0.7576, 0.6523], ["H", "2i", 0.2016, 0.574, 0.3289], ["H", "2i", 0.2286, 0.0726, 0.5391], ["H", "2i", 0.2703, 0.2133, 0.0976], ["H", "2i", 0.25, 0.5628, 0.854], ["H", "2i", 0.3159, 0.4144, 0.1215], ["H", "2i", 0.3587, 0.4595, 0.3579], ["H", "2i", 0.3304, 0.627, 0.7567], ["H", "2i", 0.4267, 0.0109, 0.3639], ["H", "2i", 0.5038, 0.6346, 0.4352], ["N", "2i", 0.4268, 0.94, 0.0982]], "relaxed_in": "r²SCAN+rVV10", "starting_structure": "a measured one from the Crystallography Open Database"}, "values": {"filled_shells": {"C 2p": {"electrons_per_atom": 2.8, "centre_eV": -5.57, "lower_mark_eV": -9.7, "upper_mark_eV": -2.1}, "H 1s": {"electrons_per_atom": 0.7, "centre_eV": -6.31, "lower_mark_eV": -10.3, "upper_mark_eV": -4.0}, "N 2p": {"electrons_per_atom": 3.0, "centre_eV": -6.35, "lower_mark_eV": -10.5, "upper_mark_eV": -1.3}}, "shares_within_0.3_eV_of_the_valence_band_top_percent": {"C 2p": 98, "the rest": 1}, "shares_within_0.3_eV_of_the_conduction_band_bottom_percent": {"C 2p": 89, "N 2p": 5, "H 1s": 1, "the rest": 5}, "shares_of_the_highest_filled_state_percent": {"C 2p": 98, "the rest": 1}, "shares_of_the_lowest_empty_state_percent": {"C 2p": 88, "N 2p": 5, "H 1s": 1, "the rest": 5}}, "ground_state": {"method": "r²SCAN+rVV10", "program": "our DFT code", "energy_above_hull_meV_per_atom": 148, "magnetic_order": "none"}, "notes_on_the_results": {"notes": ["What a shell has below the lowest energy that is counted, as in the 2s bands of N, O and F, is left out, so its count can be short. That limit may run through a band here, so the marks and centres of H 1s and N 2p may depend on it.", "The remaining notes are on the crystal's structure and ground state.", "Its volume ends 8% smaller than in the measured structure from which it began. The calculation leaves out thermal and zero-point expansion."]}, "run_times": {"this_property": ["Our DFT code, r²SCAN+rVV10 single point with density of states (72 atoms, 45 k-points, 360-point k-mesh for the density of states): 2.4 min on 16 vCPUs (AMD EPYC)."]}}